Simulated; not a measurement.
{"formula": "SmTe2", "space_group": "P4/nmm", "property": "electric field gradients and quadrupole couplings", "method": {"name": "r²SCAN+rVV10", "program": "our DFT code", "known_error": "In our tests on 74 crystals, 83 quadrupole couplings of various elements lay typically 10% from the measured ones, and within 25% four times in five, though small ones can be far off."}, "notes": ["The gradients are for atoms at rest. Vzz is the tensor's principal value of largest size. A site's number counts its element's sites in the structure's order.", "Spin–orbit coupling is left out, which can move the gradients at and beside Te. In our tests it moved some heavy elements' by next to nothing, and Bi's in Bi₂Se₃ by over half.", "In our tests on five metals of lanthanides with 4f in the core, each relaxed in both codes, our DFT code's and VASP's gradients at atoms other than the lanthanide and Pt differed by up to a quarter, and small ones and their asymmetries by more.", "The remaining notes are on the crystal's structure and ground state.", "Sm is calculated as trivalent, with its 4f electrons held in the core, so their moment and levels are left out. Its PAW file is pslibrary's, regenerated with an added f projector that was set by agreement with VASP.", "The ground state's values with spin–orbit coupling are our DFT code's without it, plus the changes that VASP finds in r²SCAN, since our DFT code can't add it with our PAW files that hold 4f electrons in the core."], "values": {"sites": {"Sm": {"Vzz_1e21_V_per_m2": null}, "Te1": {"Vzz_1e21_V_per_m2": -29.3, "asymmetry": 0.0, "Vzz_axis": "along c"}, "Te2": {"Vzz_1e21_V_per_m2": -9.6, "asymmetry": 0.0, "Vzz_axis": "along c (towards a neighbouring Sm)"}}}, "structure": {"origin_choice": 2, "cell": {"a": 4.466, "c": 8.971}, "sites": [["Sm", "2c", 0.25, 0.25, 0.2708], ["Te", "2a", 0.75, 0.25, 0], ["Te", "2c", 0.25, 0.25, 0.6299]], "relaxed_in": "r²SCAN+rVV10", "starting_structure": "a calculated one from the Materials Project"}, "ground_state": {"method": "r²SCAN+rVV10", "program": "our DFT code", "energy_above_hull_meV_per_atom": 16, "magnetic_order_without_4f_moments": "none"}, "notes_on_the_results": {"notes": ["In 10²¹ V/m², Vzz comes out as −4.28 (asymmetry 0.00) at Sm. That isn't given as a value, since the 4f electrons are frozen as a round shell, which leaves out their own gradient.", "By Löwdin's projections, Te1's p orbital along the axis of Vzz holds 1.56 electrons, and the two across it 1.33 each on average; Te2's p orbital along the axis of Vzz holds 1.58 electrons, and the two across it 1.52 each on average. These counts move charge from anions to cations, so they compare only between sites with like neighbours, and to about 0.03 electron. In our tests such counts followed large changes of a gradient, but not always those of about 10%."]}, "run_times": {"this_property": ["Our DFT code, r²SCAN+rVV10 single point with electric field gradients (6 atoms, 2,250 k-points): 15 s on 16 vCPUs (AMD EPYC).", "Our DFT code, r²SCAN+rVV10 single point with electric field gradients (6 atoms, 980 k-points): 18 s on 4 vCPUs (AMD EPYC).", "Our DFT code, r²SCAN+rVV10 single point (6 atoms, 486 k-points): 20 s on 4 vCPUs (AMD EPYC).", "Together these used 6.5 vCPU-minutes."]}}